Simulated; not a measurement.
{"material": "amorphous Pr₂Zr₂O₇ on GaN", "family": "amorphous insulators on GaN and silicon carbide", "design": {"channel": "GaN", "host": "Zr", "guest": "Pr", "share": 0.5, "nitrogen": 0}, "what": "one periodic stack of amorphous Pr₂Zr₂O₇ and GaN(0001), with two interfaces", "formula": "Ga120Pr18Zr18H18N120O72", "method": "Quenched from the melt with the learned potential PET-MAD, and partly relaxed in r²SCAN (our DFT code) with the channel's inner planes held. The barriers use this stack's line-up, HSE06 edges for the channel, and dielectric-dependent PBE0 edges for the vibrating glass. The channel is two mirrored halves, whose backs are capped with hydrogen and face each other across a gap.", "check_against_measurements": {"summary": "Barriers for holes were compared with 18 photoemission values from three groups, mostly of simple oxides on GaN. A change of insulator within one group's values was 0.63 eV off, against 1.03 eV for predicting no change, but among the metal oxides alone it was hardly better than predicting no change. Barriers for electrons failed the same check (1.6 eV off, no better than no change), and oxynitrides, the interface's own dipole and the other properties are unchecked.", "properties": {"barrier for holes": {"bar": "missed, with an error in a change of 0.63 eV, where 0.5 was allowed and predicting no change gives 1.03", "least_change_taken_as_resolved": "0.65 eV"}}, "failed": {"barrier for electrons": "an error in a change of 1.63 eV, against a bar of 0.50 and 1.60 for predicting no change"}}, "known_limit": "Against 12 measured cases on GaN and SiC, ten of this method's conduction edges were within about 0.8 eV, as often high as low. MgO's was about 3 eV too low, and that of an oxide of Al and Ti 1.5 eV too high. So a change in the barrier for electrons between insulators was no better than predicting none. Where our DFT code holds a lanthanide's 4f shell in the core, it uses pslibrary's PAW files with an added f projector. That projector was set by agreement with VASP, so a repeat in VASP isn't wholly independent.", "caveats": ["The learned potential treated Pr as La. DFT has Pr with its 4f shell in the core, so the edges leave out any 4f levels.", "By our own rule, a cell is partly crystallised if its cations' strongest Bragg peak is over half a perfect crystal's. Glassy ones have 0.15 to 0.4 of it, and some lie between.", "The hybrid's gaps of these glasses can miss those of real films by about 2 eV either way. Silica's is 9.9 eV against a measured 8.9 (Afanas'ev and Stesmans, 2000), and MgO's barriers on GaN are 2.3 eV for holes and 0.1 for electrons, against a measured 1.2 and 2.8 (Supardan and colleagues, 2019)."], "against_photoemission": "This very pair wasn't compared. In the check's ZrO₂ on GaN, the insulator's conduction edge over the channel's valence edge is 0.32 eV below one group's measured value, and the barrier for holes is 0.75 eV above one group's measured value. This design may miss by another amount.", "quench_ps": 13.8, "partly_crystallised": false, "strongest_bragg_peak_of_the_cations": 0.464, "barriers_ev": {"electrons": 1.417, "holes": 0.981}, "r2scan_gap_at_one_k_point_ev": 2.425, "largest_force_left_ev_angstrom": 0.101, "structure_from_learned_potential": {"lattice_angstrom": [[9.567, 5.524, 0.0], [-9.567, 5.524, 0.0], [0.0, 0.0, 45.591]], "sites_fractional": [["Ga", 0.9938, 0.4945, 0.6118], ["Ga", 0.1615, 0.8284, 0.6142], ["Ga", 0.9958, 0.9971, 0.615], ["Ga", 0.1636, 0.3326, 0.6146], ["Ga", 0.3249, 0.6616, 0.6145], ["Ga", 0.3267, 0.1607, 0.6162], ["Ga", 0.4977, 0.5011, 0.6165], ["Ga", 0.6636, 0.83, 0.617], ["Ga", 0.4915, 0.9925, 0.6156], ["Ga", 0.66, 0.3292, 0.6146], ["Ga", 0.831, 0.6623, 0.6136], ["Ga", 0.8273, 0.1626, 0.6163], ["N", 0.1606, 0.6626, 0.6], ["N", 0.3295, 0.997, 0.601], ["N", 0.1629, 0.1649, 0.6017], ["N", 0.3298, 0.4975, 0.6013], ["N", 0.4956, 0.8282, 0.6022], ["N", 0.4937, 0.3303, 0.6023], ["N", 0.6648, 0.6655, 0.6016], ["N", 0.8279, 0.9973, 0.6019], ["N", 0.6607, 0.1613, 0.6023], ["N", 0.8261, 0.4939, 0.6], ["N", 0.9962, 0.8317, 0.601], ["N", 0.994, 0.3261, 0.6007], ["Ga", 0.1666, 0.6667, 0.5576], ["Ga", 0.3333, 0.0002, 0.5584], ["Ga", 0.1665, 0.1664, 0.5586], ["Ga", 0.3333, 0.4997, 0.5584], ["Ga", 0.5, 0.8329, 0.5589], ["Ga", 0.4989, 0.3331, 0.559], ["Ga", 0.666, 0.6667, 0.5587], ["Ga", 0.8323, 0.9995, 0.5588], ["Ga", 0.6662, 0.1659, 0.5588], ["Ga", 0.832, 0.4992, 0.5576], ["Ga", 0.9997, 0.8335, 0.5582], ["Ga", 0.9992, 0.3315, 0.558], ["N", 0.0, 0.5, 0.5444], ["N", 0.1667, 0.8333, 0.5444], ["N", 0.0, 0.0, 0.5444], ["N", 0.1667, 0.3333, 0.5444], ["N", 0.3333, 0.6667, 0.5444], ["N", 0.3333, 0.1667, 0.5444], ["N", 0.5, 0.5, 0.5444], ["N", 0.6667, 0.8333, 0.5444], ["N", 0.5, 0.0, 0.5444], ["N", 0.6667, 0.3333, 0.5444], ["N", 0.8333, 0.6667, 0.5444], ["N", 0.8333, 0.1667, 0.5444], ["Ga", 0.0, 0.5, 0.5015], ["Ga", 0.1667, 0.8333, 0.5015], ["Ga", 0.0, 0.0, 0.5015], ["Ga", 0.1667, 0.3333, 0.5015], ["Ga", 0.3333, 0.6667, 0.5015], ["Ga", 0.3333, 0.1667, 0.5015], ["Ga", 0.5, 0.5, 0.5015], ["Ga", 0.6667, 0.8333, 0.5015], ["Ga", 0.5, 0.0, 0.5015], ["Ga", 0.6667, 0.3333, 0.5015], ["Ga", 0.8333, 0.6667, 0.5015], ["Ga", 0.8333, 0.1667, 0.5015], ["N", 0.1667, 0.6667, 0.4874], ["N", 0.3333, 1.0, 0.4874], ["N", 0.1667, 0.1667, 0.4874], ["N", 0.3333, 0.5, 0.4874], ["N", 0.5, 0.8333, 0.4874], ["N", 0.5, 0.3333, 0.4874], ["N", 0.6667, 0.6667, 0.4874], ["N", 0.8333, 1.0, 0.4874], ["N", 0.6667, 0.1667, 0.4874], ["N", 0.8333, 0.5, 0.4874], ["N", 0.0, 0.8333, 0.4874], ["N", 1.0, 0.3333, 0.4874], ["Ga", 0.1667, 0.6667, 0.4445], ["Ga", 0.3333, 1.0, 0.4445], ["Ga", 0.1667, 0.1667, 0.4445], ["Ga", 0.3333, 0.5, 0.4445], ["Ga", 0.5, 0.8333, 0.4445], ["Ga", 0.5, 0.3333, 0.4445], ["Ga", 0.6667, 0.6667, 0.4445], ["Ga", 0.8333, 1.0, 0.4445], ["Ga", 0.6667, 0.1667, 0.4445], ["Ga", 0.8333, 0.5, 0.4445], ["Ga", 0.0, 0.8333, 0.4445], ["Ga", 1.0, 0.3333, 0.4445], ["N", 0.0, 0.5, 0.4305], ["N", 0.1667, 0.8333, 0.4305], ["N", 0.0, 0.0, 0.4305], ["N", 0.1667, 0.3333, 0.4305], ["N", 0.3333, 0.6667, 0.4305], ["N", 0.3333, 0.1667, 0.4305], ["N", 0.5, 0.5, 0.4305], ["N", 0.6667, 0.8333, 0.4305], ["N", 0.5, 0.0, 0.4305], ["N", 0.6667, 0.3333, 0.4305], ["N", 0.8333, 0.6667, 0.4305], ["N", 0.8333, 0.1667, 0.4305], ["Ga", 0.0, 0.5, 0.3875], ["Ga", 0.1667, 0.8333, 0.3875], ["Ga", 0.0, 0.0, 0.3875], ["Ga", 0.1667, 0.3333, 0.3875], ["Ga", 0.3333, 0.6667, 0.3875], ["Ga", 0.3333, 0.1667, 0.3875], ["Ga", 0.5, 0.5, 0.3875], ["Ga", 0.6667, 0.8333, 0.3875], ["Ga", 0.5, 0.0, 0.3875], ["Ga", 0.6667, 0.3333, 0.3875], ["Ga", 0.8333, 0.6667, 0.3875], ["Ga", 0.8333, 0.1667, 0.3875], ["N", 0.1667, 0.6667, 0.3735], ["N", 0.3333, 1.0, 0.3735], ["N", 0.1667, 0.1667, 0.3735], ["N", 0.3333, 0.5, 0.3735], ["N", 0.5, 0.8333, 0.3735], ["N", 0.5, 0.3333, 0.3735], ["N", 0.6667, 0.6667, 0.3735], ["N", 0.8333, 1.0, 0.3735], ["N", 0.6667, 0.1667, 0.3735], ["N", 0.8333, 0.5, 0.3735], ["N", 0.0, 0.8333, 0.3735], ["N", 1.0, 0.3333, 0.3735], ["H", 0.3333, 1.0, 0.3511], ["H", 0.1667, 0.1667, 0.3511], ["H", 0.3333, 0.5, 0.3511], ["H", 0.5, 0.8333, 0.3511], ["H", 0.6667, 0.6667, 0.3511], ["H", 0.6667, 0.1667, 0.3511], ["H", 0.8333, 0.5, 0.3511], ["H", 0.0, 0.8333, 0.3511], ["H", 1.0, 0.3333, 0.3511], ["Ga", 0.0091, 0.4998, 0.0009], ["Ga", 0.1681, 0.831, 0.0007], ["Ga", 0.0045, 0.9974, 0.9994], ["Ga", 0.1744, 0.3345, 0.9996], ["Ga", 0.3377, 0.6711, 0.9998], ["Ga", 0.3342, 0.1655, 0.9989], ["Ga", 0.5034, 0.502, 0.9987], ["Ga", 0.6676, 0.8367, 0.9972], ["Ga", 0.5026, 0.0038, 0.9994], ["Ga", 0.6688, 0.3349, 0.0099], ["Ga", 0.8367, 0.6676, 0.9999], ["Ga", 0.8386, 0.1716, 0.0004], ["N", 0.1706, 0.6677, 0.015], ["N", 0.3348, 0.0008, 0.0137], ["N", 0.1697, 0.1667, 0.0138], ["N", 0.3388, 0.5033, 0.0137], ["N", 0.5042, 0.8381, 0.0135], ["N", 0.4997, 0.333, 0.0143], ["N", 0.6696, 0.6689, 0.0127], ["N", 0.8364, 0.0012, 0.0126], ["N", 0.6697, 0.1677, 0.0153], ["N", 0.8395, 0.501, 0.0142], ["N", 0.0012, 0.8313, 0.0146], ["N", 0.0077, 0.3343, 0.0145], ["Ga", 0.168, 0.6674, 0.0573], ["Ga", 0.3335, 0.0002, 0.0566], ["Ga", 0.1666, 0.1666, 0.0567], ["Ga", 0.3338, 0.5006, 0.0566], ["Ga", 0.5008, 0.8336, 0.0564], ["Ga", 0.497, 0.3332, 0.0579], ["Ga", 0.6668, 0.6675, 0.0561], ["Ga", 0.8336, 0.9993, 0.0561], ["Ga", 0.6668, 0.164, 0.0583], ["Ga", 0.8369, 0.5029, 0.0581], ["Ga", 0.0005, 0.8337, 0.0571], ["Ga", 0.0015, 0.3334, 0.0571], ["N", 0.0, 0.5, 0.071], ["N", 0.1667, 0.8333, 0.071], ["N", 0.0, 0.0, 0.071], ["N", 0.1667, 0.3333, 0.071], ["N", 0.3333, 0.6667, 0.071], ["N", 0.3333, 0.1667, 0.071], ["N", 0.5, 0.5, 0.071], ["N", 0.6667, 0.8333, 0.071], ["N", 0.5, 0.0, 0.071], ["N", 0.6667, 0.3333, 0.071], ["N", 0.8333, 0.6667, 0.071], ["N", 0.8333, 0.1667, 0.071], ["Ga", 0.0, 0.5, 0.1139], ["Ga", 0.1667, 0.8333, 0.1139], ["Ga", 0.0, 0.0, 0.1139], ["Ga", 0.1667, 0.3333, 0.1139], ["Ga", 0.3333, 0.6667, 0.1139], ["Ga", 0.3333, 0.1667, 0.1139], ["Ga", 0.5, 0.5, 0.1139], ["Ga", 0.6667, 0.8333, 0.1139], ["Ga", 0.5, 0.0, 0.1139], ["Ga", 0.6667, 0.3333, 0.1139], ["Ga", 0.8333, 0.6667, 0.1139], ["Ga", 0.8333, 0.1667, 0.1139], ["N", 0.1667, 0.6667, 0.128], ["N", 0.3333, 1.0, 0.128], ["N", 0.1667, 0.1667, 0.128], ["N", 0.3333, 0.5, 0.128], ["N", 0.5, 0.8333, 0.128], ["N", 0.5, 0.3333, 0.128], ["N", 0.6667, 0.6667, 0.128], ["N", 0.8333, 1.0, 0.128], ["N", 0.6667, 0.1667, 0.128], ["N", 0.8333, 0.5, 0.128], ["N", 0.0, 0.8333, 0.128], ["N", 1.0, 0.3333, 0.128], ["Ga", 0.1667, 0.6667, 0.1709], ["Ga", 0.3333, 1.0, 0.1709], ["Ga", 0.1667, 0.1667, 0.1709], ["Ga", 0.3333, 0.5, 0.1709], ["Ga", 0.5, 0.8333, 0.1709], ["Ga", 0.5, 0.3333, 0.1709], ["Ga", 0.6667, 0.6667, 0.1709], ["Ga", 0.8333, 1.0, 0.1709], ["Ga", 0.6667, 0.1667, 0.1709], ["Ga", 0.8333, 0.5, 0.1709], ["Ga", 0.0, 0.8333, 0.1709], ["Ga", 1.0, 0.3333, 0.1709], ["N", 0.0, 0.5, 0.1849], ["N", 0.1667, 0.8333, 0.1849], ["N", 0.0, 0.0, 0.1849], ["N", 0.1667, 0.3333, 0.1849], ["N", 0.3333, 0.6667, 0.1849], ["N", 0.3333, 0.1667, 0.1849], ["N", 0.5, 0.5, 0.1849], ["N", 0.6667, 0.8333, 0.1849], ["N", 0.5, 0.0, 0.1849], ["N", 0.6667, 0.3333, 0.1849], ["N", 0.8333, 0.6667, 0.1849], ["N", 0.8333, 0.1667, 0.1849], ["Ga", 0.0, 0.5, 0.2279], ["Ga", 0.1667, 0.8333, 0.2279], ["Ga", 0.0, 0.0, 0.2279], ["Ga", 0.1667, 0.3333, 0.2279], ["Ga", 0.3333, 0.6667, 0.2279], ["Ga", 0.3333, 0.1667, 0.2279], ["Ga", 0.5, 0.5, 0.2279], ["Ga", 0.6667, 0.8333, 0.2279], ["Ga", 0.5, 0.0, 0.2279], ["Ga", 0.6667, 0.3333, 0.2279], ["Ga", 0.8333, 0.6667, 0.2279], ["Ga", 0.8333, 0.1667, 0.2279], ["N", 0.1667, 0.6667, 0.2419], ["N", 0.3333, 1.0, 0.2419], ["N", 0.1667, 0.1667, 0.2419], ["N", 0.3333, 0.5, 0.2419], ["N", 0.5, 0.8333, 0.2419], ["N", 0.5, 0.3333, 0.2419], ["N", 0.6667, 0.6667, 0.2419], ["N", 0.8333, 1.0, 0.2419], ["N", 0.6667, 0.1667, 0.2419], ["N", 0.8333, 0.5, 0.2419], ["N", 0.0, 0.8333, 0.2419], ["N", 1.0, 0.3333, 0.2419], ["H", 0.3333, 1.0, 0.2643], ["H", 0.1667, 0.1667, 0.2643], ["H", 0.3333, 0.5, 0.2643], ["H", 0.5, 0.8333, 0.2643], ["H", 0.6667, 0.6667, 0.2643], ["H", 0.6667, 0.1667, 0.2643], ["H", 0.8333, 0.5, 0.2643], ["H", 0.0, 0.8333, 0.2643], ["H", 1.0, 0.3333, 0.2643], ["O", 0.3296, 0.167, 0.958], ["O", 0.5374, 0.8309, 0.874], ["Pr", 0.4135, 0.5866, 0.8624], ["O", 0.1885, 0.4136, 0.8465], ["O", 0.4948, 0.5074, 0.6563], ["O", 0.5348, 0.3252, 0.9146], ["Zr", 0.9016, 0.3499, 0.7408], ["O", 0.0314, 0.8095, 0.9084], ["Zr", 0.1956, 0.5061, 0.9342], ["O", 0.0218, 0.3207, 0.7087], ["O", 0.6528, 0.5891, 0.8728], ["O", 0.1473, 0.629, 0.9051], ["O", 0.096, 0.467, 0.7574], ["Zr", 0.6267, 0.1443, 0.6824], ["O", 0.5688, 0.864, 0.7706], ["O", 0.3057, 0.8488, 0.7128], ["O", 0.4835, 0.9846, 0.657], ["Zr", 0.8343, 0.4889, 0.6789], ["O", 0.1522, 0.2279, 0.771], ["O", 0.0215, 0.9905, 0.9593], ["O", 0.7117, 0.0862, 0.9053], ["O", 0.6262, 0.0111, 0.7137], ["O", 0.3221, 0.959, 0.9064], ["Zr", 0.0872, 0.0581, 0.7415], ["Pr", 0.7806, 0.6896, 0.8285], ["O", 0.5408, 0.3627, 0.8268], ["O", 0.1955, 0.2234, 0.7127], ["O", 0.5102, 0.4805, 0.9589], ["O", 0.2583, 0.7736, 0.7786], ["O", 0.7253, 0.5464, 0.7081], ["Zr", 0.7449, 0.9762, 0.8704], ["O", 0.3803, 0.5391, 0.9147], ["O", 0.2995, 0.5473, 0.7096], ["Pr", 0.936, 0.1058, 0.9309], ["O", 0.9032, 0.0225, 0.7123], ["O", 0.8094, 0.895, 0.9019], ["O", 0.5622, 0.27, 0.7647], ["Zr", 0.1389, 0.5016, 0.6802], ["O", 0.3119, 0.1439, 0.6568], ["Pr", 0.6848, 0.2427, 0.9326], ["Zr", 0.7451, 0.9679, 0.7444], ["O", 0.0384, 0.5134, 0.9606], ["O", 0.9789, 0.4755, 0.6521], ["O", 0.2846, 0.707, 0.8437], ["Zr", 0.2376, 0.4062, 0.7441], ["O", 0.8344, 0.9027, 0.8372], ["Zr", 0.1564, 0.2409, 0.87], ["Zr", 0.666, 0.4637, 0.7493], ["Zr", 0.368, 0.3396, 0.9299], ["O", 0.2324, 0.025, 0.7604], ["O", 0.6993, 0.6165, 0.7776], ["Zr", 0.9931, 0.6403, 0.9341], ["O", 0.1439, 0.3361, 0.6561], ["O", 0.1646, 0.829, 0.654], ["O", 0.4583, 0.1364, 0.7036], ["Pr", 0.446, 0.0181, 0.7518], ["O", 0.8205, 0.1578, 0.6588], ["O", 0.9307, 0.3403, 0.8182], ["O", 0.6456, 0.7665, 0.7268], ["O", 0.1605, 0.1329, 0.8347], ["Pr", 0.4683, 0.8667, 0.9264], ["O", 0.9843, 0.6317, 0.8418], ["O", 0.0125, 0.5577, 0.7058], ["O", 0.9849, 0.0035, 0.6557], ["O", 0.1579, 0.8229, 0.9602], ["O", 0.198, 0.3454, 0.9586], ["Pr", 0.6962, 0.688, 0.9278], ["O", 0.8045, 0.1669, 0.763], ["Pr", 0.1664, 0.803, 0.8685], ["O", 0.521, 0.0371, 0.9598], ["O", 0.8406, 0.2033, 0.9612], ["Pr", 0.8179, 0.7934, 0.6869], ["Pr", 0.4755, 0.7752, 0.6889], ["O", 0.5554, 0.6851, 0.8157], ["Zr", 0.5757, 0.3831, 0.8712], ["O", 0.7067, 0.3095, 0.8632], ["Pr", 0.9418, 0.1239, 0.8111], ["Pr", 0.9525, 0.4058, 0.8716], ["Zr", 0.5369, 0.6553, 0.7714], ["Pr", 0.428, 0.3448, 0.6884], ["O", 0.6638, 0.3239, 0.6564], ["O", 0.3725, 0.3523, 0.878], ["O", 0.9438, 0.1596, 0.8652], ["Zr", 0.9914, 0.1629, 0.6785], ["O", 0.9062, 0.9666, 0.7678], ["O", 0.6629, 0.8242, 0.6578], ["O", 0.0819, 0.3431, 0.9054], ["O", 0.8573, 0.4871, 0.7621], ["O", 0.3335, 0.5331, 0.7796], ["Pr", 0.3405, 0.206, 0.8003], ["Zr", 0.2577, 0.9665, 0.6835], ["O", 0.8525, 0.4706, 0.9121], ["O", 0.7029, 0.058, 0.8297], ["Pr", 0.1382, 0.5501, 0.8074], ["O", 0.0818, 0.9066, 0.7106], ["O", 0.1747, 0.1473, 0.9098], ["Zr", 0.1879, 0.9849, 0.933], ["O", 0.2942, 0.6464, 0.6548], ["O", 0.7563, 0.3166, 0.7092], ["O", 0.8421, 0.645, 0.654], ["O", 0.841, 0.6473, 0.9596], ["Pr", 0.4805, 0.8741, 0.8188], ["O", 0.3353, 0.6795, 0.9595], ["Pr", 0.6924, 0.2599, 0.8122], ["O", 0.4635, 0.4568, 0.7431], ["O", 0.6598, 0.8357, 0.9567], ["O", 0.4518, 0.064, 0.8057], ["Pr", 0.1064, 0.7304, 0.744]]}, "structure_after_r2scan": {"lattice_angstrom": [[9.567, 5.524, 0.0], [-9.567, 5.524, 0.0], [0.0, 0.0, 45.591]], "sites_fractional": [["Ga", 0.9956, 0.4961, 0.6122], ["Ga", 0.1634, 0.8304, 0.6147], ["Ga", 0.9972, 0.9984, 0.6158], ["Ga", 0.1653, 0.3343, 0.6149], ["Ga", 0.3272, 0.6635, 0.615], ["Ga", 0.3287, 0.1627, 0.6169], ["Ga", 0.4982, 0.5013, 0.617], ["Ga", 0.6647, 0.8305, 0.6178], ["Ga", 0.4937, 0.9941, 0.6162], ["Ga", 0.6616, 0.3308, 0.615], ["Ga", 0.8321, 0.6641, 0.6144], ["Ga", 0.8293, 0.164, 0.6169], ["N", 0.1624, 0.6644, 0.6003], ["N", 0.3313, 0.9986, 0.6014], ["N", 0.1644, 0.1661, 0.6021], ["N", 0.3308, 0.4991, 0.6013], ["N", 0.4975, 0.8298, 0.6024], ["N", 0.4952, 0.3309, 0.6023], ["N", 0.6657, 0.6662, 0.6018], ["N", 0.8293, 0.9984, 0.6022], ["N", 0.6627, 0.163, 0.6025], ["N", 0.8277, 0.4957, 0.6004], ["N", 0.9977, 0.8331, 0.6013], ["N", 0.9954, 0.3276, 0.6009], ["Ga", 0.1668, 0.667, 0.558], ["Ga", 0.3336, 0.0004, 0.5588], ["Ga", 0.1666, 0.1666, 0.559], ["Ga", 0.3333, 0.4999, 0.5587], ["Ga", 0.5002, 0.833, 0.5592], ["Ga", 0.499, 0.3331, 0.5592], ["Ga", 0.6662, 0.6668, 0.559], ["Ga", 0.8324, 0.9996, 0.5592], ["Ga", 0.6664, 0.166, 0.5591], ["Ga", 0.8321, 0.4995, 0.5579], ["Ga", 0.9998, 0.8336, 0.5585], ["Ga", 0.9992, 0.3316, 0.5583], ["N", 0.0, 0.5, 0.5444], ["N", 0.1667, 0.8333, 0.5444], ["N", 0.0, 0.0, 0.5444], ["N", 0.1667, 0.3333, 0.5444], ["N", 0.3333, 0.6667, 0.5444], ["N", 0.3333, 0.1667, 0.5444], ["N", 0.5, 0.5, 0.5444], ["N", 0.6667, 0.8333, 0.5444], ["N", 0.5, 0.0, 0.5444], ["N", 0.6667, 0.3333, 0.5444], ["N", 0.8333, 0.6667, 0.5444], ["N", 0.8333, 0.1667, 0.5444], ["Ga", 0.0, 0.5, 0.5015], ["Ga", 0.1667, 0.8333, 0.5015], ["Ga", 0.0, 0.0, 0.5015], ["Ga", 0.1667, 0.3333, 0.5015], ["Ga", 0.3333, 0.6667, 0.5015], ["Ga", 0.3333, 0.1667, 0.5015], ["Ga", 0.5, 0.5, 0.5015], ["Ga", 0.6667, 0.8333, 0.5015], ["Ga", 0.5, 0.0, 0.5015], ["Ga", 0.6667, 0.3333, 0.5015], ["Ga", 0.8333, 0.6667, 0.5015], ["Ga", 0.8333, 0.1667, 0.5015], ["N", 0.1667, 0.6667, 0.4874], ["N", 0.3333, 1.0, 0.4874], ["N", 0.1667, 0.1667, 0.4874], ["N", 0.3333, 0.5, 0.4874], ["N", 0.5, 0.8333, 0.4874], ["N", 0.5, 0.3333, 0.4874], ["N", 0.6667, 0.6667, 0.4874], ["N", 0.8333, 1.0, 0.4874], ["N", 0.6667, 0.1667, 0.4874], ["N", 0.8333, 0.5, 0.4874], ["N", 0.0, 0.8333, 0.4874], ["N", 1.0, 0.3333, 0.4874], ["Ga", 0.1667, 0.6667, 0.4445], ["Ga", 0.3333, 1.0, 0.4445], ["Ga", 0.1667, 0.1667, 0.4445], ["Ga", 0.3333, 0.5, 0.4445], ["Ga", 0.5, 0.8333, 0.4445], ["Ga", 0.5, 0.3333, 0.4445], ["Ga", 0.6667, 0.6667, 0.4445], ["Ga", 0.8333, 1.0, 0.4445], ["Ga", 0.6667, 0.1667, 0.4445], ["Ga", 0.8333, 0.5, 0.4445], ["Ga", 0.0, 0.8333, 0.4445], ["Ga", 1.0, 0.3333, 0.4445], ["N", 0.0, 0.5, 0.4305], ["N", 0.1667, 0.8333, 0.4305], ["N", 0.0, 0.0, 0.4305], ["N", 0.1667, 0.3333, 0.4305], ["N", 0.3333, 0.6667, 0.4305], ["N", 0.3333, 0.1667, 0.4305], ["N", 0.5, 0.5, 0.4305], ["N", 0.6667, 0.8333, 0.4305], ["N", 0.5, 0.0, 0.4305], ["N", 0.6667, 0.3333, 0.4305], ["N", 0.8333, 0.6667, 0.4305], ["N", 0.8333, 0.1667, 0.4305], ["Ga", 0.0, 0.5, 0.3875], ["Ga", 0.1667, 0.8333, 0.3875], ["Ga", 0.0, 0.0, 0.3875], ["Ga", 0.1667, 0.3333, 0.3875], ["Ga", 0.3333, 0.6667, 0.3875], ["Ga", 0.3333, 0.1667, 0.3875], ["Ga", 0.5, 0.5, 0.3875], ["Ga", 0.6667, 0.8333, 0.3875], ["Ga", 0.5, 0.0, 0.3875], ["Ga", 0.6667, 0.3333, 0.3875], ["Ga", 0.8333, 0.6667, 0.3875], ["Ga", 0.8333, 0.1667, 0.3875], ["N", 0.1667, 0.6667, 0.3735], ["N", 0.3333, 1.0, 0.3735], ["N", 0.1667, 0.1667, 0.3735], ["N", 0.3333, 0.5, 0.3735], ["N", 0.5, 0.8333, 0.3735], ["N", 0.5, 0.3333, 0.3735], ["N", 0.6667, 0.6667, 0.3735], ["N", 0.8333, 1.0, 0.3735], ["N", 0.6667, 0.1667, 0.3735], ["N", 0.8333, 0.5, 0.3735], ["N", 0.0, 0.8333, 0.3735], ["N", 1.0, 0.3333, 0.3735], ["H", 0.3333, 1.0, 0.3511], ["H", 0.1667, 0.1667, 0.3511], ["H", 0.3333, 0.5, 0.3511], ["H", 0.5, 0.8333, 0.3511], ["H", 0.6667, 0.6667, 0.3511], ["H", 0.6667, 0.1667, 0.3511], ["H", 0.8333, 0.5, 0.3511], ["H", 0.0, 0.8333, 0.3511], ["H", 1.0, 0.3333, 0.3511], ["Ga", 0.0108, 0.5014, 0.0006], ["Ga", 0.1687, 0.8328, 0.0005], ["Ga", 0.0052, 0.9996, 0.9987], ["Ga", 0.1755, 0.3363, 0.9992], ["Ga", 0.3388, 0.6735, 0.9993], ["Ga", 0.3345, 0.1666, 0.9985], ["Ga", 0.5042, 0.5037, 0.9983], ["Ga", 0.6679, 0.8375, 0.9968], ["Ga", 0.5042, 0.006, 0.9988], ["Ga", 0.6696, 0.3359, 0.009], ["Ga", 0.8373, 0.6695, 0.9996], ["Ga", 0.8397, 0.1734, 0.9997], ["N", 0.1719, 0.6697, 0.015], ["N", 0.3361, 0.0025, 0.0135], ["N", 0.1707, 0.1685, 0.0137], ["N", 0.3398, 0.5054, 0.0135], ["N", 0.5051, 0.84, 0.0134], ["N", 0.5006, 0.3343, 0.014], ["N", 0.6704, 0.6703, 0.0128], ["N", 0.8371, 0.0026, 0.0123], ["N", 0.6713, 0.1694, 0.0151], ["N", 0.8405, 0.5025, 0.0139], ["N", 0.0019, 0.8334, 0.0144], ["N", 0.0089, 0.3359, 0.0144], ["Ga", 0.1683, 0.6677, 0.0571], ["Ga", 0.3337, 0.0004, 0.0563], ["Ga", 0.1666, 0.1669, 0.0563], ["Ga", 0.3338, 0.501, 0.0562], ["Ga", 0.5008, 0.8339, 0.0561], ["Ga", 0.4971, 0.3333, 0.0575], ["Ga", 0.6669, 0.6678, 0.0559], ["Ga", 0.8336, 0.9994, 0.0556], ["Ga", 0.667, 0.1643, 0.0579], ["Ga", 0.8369, 0.503, 0.0577], ["Ga", 0.0005, 0.834, 0.0568], ["Ga", 0.0017, 0.3335, 0.0568], ["N", 0.0, 0.5, 0.071], ["N", 0.1667, 0.8333, 0.071], ["N", 0.0, 0.0, 0.071], ["N", 0.1667, 0.3333, 0.071], ["N", 0.3333, 0.6667, 0.071], ["N", 0.3333, 0.1667, 0.071], ["N", 0.5, 0.5, 0.071], ["N", 0.6667, 0.8333, 0.071], ["N", 0.5, 0.0, 0.071], ["N", 0.6667, 0.3333, 0.071], ["N", 0.8333, 0.6667, 0.071], ["N", 0.8333, 0.1667, 0.071], ["Ga", 0.0, 0.5, 0.1139], ["Ga", 0.1667, 0.8333, 0.1139], ["Ga", 0.0, 0.0, 0.1139], ["Ga", 0.1667, 0.3333, 0.1139], ["Ga", 0.3333, 0.6667, 0.1139], ["Ga", 0.3333, 0.1667, 0.1139], ["Ga", 0.5, 0.5, 0.1139], ["Ga", 0.6667, 0.8333, 0.1139], ["Ga", 0.5, 0.0, 0.1139], ["Ga", 0.6667, 0.3333, 0.1139], ["Ga", 0.8333, 0.6667, 0.1139], ["Ga", 0.8333, 0.1667, 0.1139], ["N", 0.1667, 0.6667, 0.128], ["N", 0.3333, 1.0, 0.128], ["N", 0.1667, 0.1667, 0.128], ["N", 0.3333, 0.5, 0.128], ["N", 0.5, 0.8333, 0.128], ["N", 0.5, 0.3333, 0.128], ["N", 0.6667, 0.6667, 0.128], ["N", 0.8333, 1.0, 0.128], ["N", 0.6667, 0.1667, 0.128], ["N", 0.8333, 0.5, 0.128], ["N", 0.0, 0.8333, 0.128], ["N", 1.0, 0.3333, 0.128], ["Ga", 0.1667, 0.6667, 0.1709], ["Ga", 0.3333, 1.0, 0.1709], ["Ga", 0.1667, 0.1667, 0.1709], ["Ga", 0.3333, 0.5, 0.1709], ["Ga", 0.5, 0.8333, 0.1709], ["Ga", 0.5, 0.3333, 0.1709], ["Ga", 0.6667, 0.6667, 0.1709], ["Ga", 0.8333, 1.0, 0.1709], ["Ga", 0.6667, 0.1667, 0.1709], ["Ga", 0.8333, 0.5, 0.1709], ["Ga", 0.0, 0.8333, 0.1709], ["Ga", 1.0, 0.3333, 0.1709], ["N", 0.0, 0.5, 0.1849], ["N", 0.1667, 0.8333, 0.1849], ["N", 0.0, 0.0, 0.1849], ["N", 0.1667, 0.3333, 0.1849], ["N", 0.3333, 0.6667, 0.1849], ["N", 0.3333, 0.1667, 0.1849], ["N", 0.5, 0.5, 0.1849], ["N", 0.6667, 0.8333, 0.1849], ["N", 0.5, 0.0, 0.1849], ["N", 0.6667, 0.3333, 0.1849], ["N", 0.8333, 0.6667, 0.1849], ["N", 0.8333, 0.1667, 0.1849], ["Ga", 0.0, 0.5, 0.2279], ["Ga", 0.1667, 0.8333, 0.2279], ["Ga", 0.0, 0.0, 0.2279], ["Ga", 0.1667, 0.3333, 0.2279], ["Ga", 0.3333, 0.6667, 0.2279], ["Ga", 0.3333, 0.1667, 0.2279], ["Ga", 0.5, 0.5, 0.2279], ["Ga", 0.6667, 0.8333, 0.2279], ["Ga", 0.5, 0.0, 0.2279], ["Ga", 0.6667, 0.3333, 0.2279], ["Ga", 0.8333, 0.6667, 0.2279], ["Ga", 0.8333, 0.1667, 0.2279], ["N", 0.1667, 0.6667, 0.2419], ["N", 0.3333, 1.0, 0.2419], ["N", 0.1667, 0.1667, 0.2419], ["N", 0.3333, 0.5, 0.2419], ["N", 0.5, 0.8333, 0.2419], ["N", 0.5, 0.3333, 0.2419], ["N", 0.6667, 0.6667, 0.2419], ["N", 0.8333, 1.0, 0.2419], ["N", 0.6667, 0.1667, 0.2419], ["N", 0.8333, 0.5, 0.2419], ["N", 0.0, 0.8333, 0.2419], ["N", 1.0, 0.3333, 0.2419], ["H", 0.3333, 1.0, 0.2643], ["H", 0.1667, 0.1667, 0.2643], ["H", 0.3333, 0.5, 0.2643], ["H", 0.5, 0.8333, 0.2643], ["H", 0.6667, 0.6667, 0.2643], ["H", 0.6667, 0.1667, 0.2643], ["H", 0.8333, 0.5, 0.2643], ["H", 0.0, 0.8333, 0.2643], ["H", 1.0, 0.3333, 0.2643], ["O", 0.329, 0.1689, 0.9578], ["O", 0.542, 0.8315, 0.8752], ["Pr", 0.4191, 0.5913, 0.8619], ["O", 0.1895, 0.4216, 0.8475], ["O", 0.4904, 0.5034, 0.6563], ["O", 0.5387, 0.3294, 0.9149], ["Zr", 0.9086, 0.3595, 0.7412], ["O", 0.0308, 0.8092, 0.9088], ["Zr", 0.1998, 0.5103, 0.9339], ["O", 0.0316, 0.3272, 0.7098], ["O", 0.6581, 0.5933, 0.8734], ["O", 0.1451, 0.627, 0.9049], ["O", 0.1031, 0.4791, 0.7576], ["Zr", 0.6301, 0.1481, 0.6829], ["O", 0.5711, 0.8699, 0.7709], ["O", 0.3103, 0.8536, 0.7129], ["O", 0.4898, 0.9873, 0.6574], ["Zr", 0.838, 0.494, 0.6791], ["O", 0.1569, 0.2335, 0.7709], ["O", 0.0222, 0.9956, 0.9589], ["O", 0.7153, 0.0846, 0.9048], ["O", 0.6276, 0.0151, 0.7144], ["O", 0.3233, 0.9574, 0.907], ["Zr", 0.0916, 0.0629, 0.7421], ["Pr", 0.7832, 0.6873, 0.8287], ["O", 0.5499, 0.3709, 0.8269], ["O", 0.2009, 0.2257, 0.7126], ["O", 0.5116, 0.4841, 0.9587], ["O", 0.2683, 0.7823, 0.7799], ["O", 0.7232, 0.5473, 0.708], ["Zr", 0.7493, 0.9747, 0.8697], ["O", 0.3854, 0.5458, 0.9145], ["O", 0.3059, 0.5555, 0.71], ["Pr", 0.9413, 0.1125, 0.9293], ["O", 0.9069, 0.0271, 0.7129], ["O", 0.8145, 0.8995, 0.9023], ["O", 0.5716, 0.2763, 0.7653], ["Zr", 0.1449, 0.5064, 0.6804], ["O", 0.3162, 0.1478, 0.6575], ["Pr", 0.6874, 0.2405, 0.9309], ["Zr", 0.7493, 0.9742, 0.7449], ["O", 0.043, 0.5174, 0.9607], ["O", 0.9832, 0.4806, 0.6525], ["O", 0.2925, 0.7102, 0.8444], ["Zr", 0.2412, 0.4119, 0.7441], ["O", 0.8419, 0.9057, 0.8374], ["Zr", 0.1616, 0.2469, 0.8694], ["Zr", 0.6706, 0.4704, 0.75], ["Zr", 0.3711, 0.3416, 0.9296], ["O", 0.2392, 0.0314, 0.7602], ["O", 0.7011, 0.6213, 0.7785], ["Zr", 0.9925, 0.6407, 0.9342], ["O", 0.1448, 0.3399, 0.6562], ["O", 0.1687, 0.8358, 0.6545], ["O", 0.462, 0.141, 0.7039], ["Pr", 0.4503, 0.0219, 0.7523], ["O", 0.825, 0.1615, 0.6592], ["O", 0.9353, 0.3442, 0.8183], ["O", 0.6491, 0.7726, 0.7269], ["O", 0.1664, 0.1465, 0.8332], ["Pr", 0.4794, 0.8703, 0.9261], ["O", 0.9831, 0.6288, 0.8415], ["O", 0.0167, 0.5609, 0.7059], ["O", 0.9877, 0.0062, 0.6564], ["O", 0.1557, 0.8252, 0.9603], ["O", 0.2009, 0.3496, 0.9585], ["Pr", 0.6969, 0.6886, 0.9269], ["O", 0.8105, 0.1746, 0.7633], ["Pr", 0.1678, 0.7947, 0.87], ["O", 0.5257, 0.0432, 0.9596], ["O", 0.8442, 0.2068, 0.9607], ["Pr", 0.8195, 0.7972, 0.6882], ["Pr", 0.4794, 0.7816, 0.6899], ["O", 0.5561, 0.6892, 0.8163], ["Zr", 0.5801, 0.3864, 0.8713], ["O", 0.7068, 0.307, 0.8643], ["Pr", 0.9467, 0.1283, 0.8111], ["Pr", 0.9546, 0.4047, 0.8713], ["Zr", 0.5386, 0.6606, 0.7722], ["Pr", 0.434, 0.3458, 0.69], ["O", 0.6674, 0.3278, 0.6566], ["O", 0.3773, 0.3564, 0.8778], ["O", 0.9476, 0.1617, 0.8658], ["Zr", 0.9958, 0.1665, 0.6791], ["O", 0.9105, 0.9734, 0.7682], ["O", 0.6646, 0.824, 0.6583], ["O", 0.0846, 0.3451, 0.9058], ["O", 0.8659, 0.5007, 0.7613], ["O", 0.3361, 0.5364, 0.7801], ["Pr", 0.3482, 0.2128, 0.7991], ["Zr", 0.2583, 0.9707, 0.6844], ["O", 0.8536, 0.4714, 0.9126], ["O", 0.7062, 0.0585, 0.8297], ["Pr", 0.1435, 0.5541, 0.8081], ["O", 0.0799, 0.9043, 0.7116], ["O", 0.1781, 0.1506, 0.9092], ["Zr", 0.1876, 0.9859, 0.9324], ["O", 0.2997, 0.652, 0.6552], ["O", 0.7638, 0.3206, 0.709], ["O", 0.8443, 0.6503, 0.6546], ["O", 0.8397, 0.6495, 0.9594], ["Pr", 0.4817, 0.8782, 0.8183], ["O", 0.3376, 0.6849, 0.9592], ["Pr", 0.6941, 0.2592, 0.8132], ["O", 0.4652, 0.4576, 0.7438], ["O", 0.6546, 0.8325, 0.9565], ["O", 0.4551, 0.0691, 0.8058], ["Pr", 0.1144, 0.7332, 0.7438]]}, "definitions": "The barrier for holes is the channel's valence edge less the insulator's, and that for electrons is the insulator's conduction edge less the channel's. By our own rule, the glass's valence edge passes over one filled level for every 20 anions, which in oxides usually puts it 0.2 to 0.7 eV under the highest, and with nitrogen can put it further. Its conduction edge passes over up to as many empty levels that are spread over fewer than ten atoms.", "run_times": ["r²SCAN and HSE06 on the channel's crystal in our DFT code (4 atoms): 11 s on 16 vCPUs (Intel Xeon).", "melt, quench and vibrations of the glass with PET-MAD, 6 runs (99 atoms): 1,091 to 2,233 s each on 4 vCPUs (AMD EPYC, Intel Xeon).", "r²SCAN relaxation of the glass in our DFT code, 6 runs (99 atoms): 152 to 2,165 s each on 16 vCPUs (AMD EPYC, Intel Xeon).", "levels of the glass in our DFT code, once with HSE06 and twice with dielectric-dependent PBE0, 6 runs (99 atoms): 219 to 411 s each on 16 vCPUs (AMD EPYC, Intel Xeon).", "melt and quench of the insulator on the channel with PET-MAD, 10 runs (276 atoms): 781 to 1,688 s each on 16 vCPUs (AMD EPYC, Intel Xeon).", "r²SCAN relaxation of the stack in our DFT code, 10 runs (366 atoms): 425 to 1,425 s each on 16 vCPUs (Intel Xeon)."]}